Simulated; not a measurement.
{"formula": "Sr4BiSbO", "space_group": "I4mm", "property": "orbital make-up of the electronic states", "method": {"name": "r²SCAN+rVV10, with Löwdin's projections of the states", "program": "our DFT code", "known_error": "In our tests on 61 crystals, our DFT code and VASP agreed within 0.05 eV on a centre and 1 point on a share nine times in ten, but another choice of orbitals often changes a share by 10 to 60% of itself, and typically moves a centre by 0.1 eV, or by 0.3 for an early metal's d and 0.7 for a metal's p."}, "notes": ["Our DFT code projects the states on free atoms' orbitals, made orthogonal by Löwdin's method, and our own script averages over energy, so counts and shares are approximate.", "A shell's centre is the mean energy of the middle 80% of its filled states, over all its element's atoms, and its marks are the means around their 10% and 90% points. Its count includes its share of the bonds, so a formally empty shell has one too.", "What a shell has below the lowest energy that is counted, as in the 2s bands of N, O and F, is left out, so its count can be short.", "Energies are from the valence-band top, and states are counted down to −12 eV, or −17 for Bi 6s and Sb 5s. A shell may have gaps between its marks, so its centre is a mean and needn't be a level. Weight in a distant band can pull a mark far out, and the centre too.", "The shares of the highest filled and the lowest empty state are means over any states that are degenerate with them. Those within 0.3 eV can differ, since a flatter band nearby can outweigh that state.", "The rest of the states lies in shells that aren't named, such as most elements' outer s, or in no orbital, as between the atoms. Most metals' empty p shells aren't projected on, so their neighbours' counts and shares take in part of that weight.", "The empty d shell of Sr is projected on for the shares, and not for the counts.", "The d shell of Sr is wide enough to take in part of the neighbours' states, so its weight in the filled states can be too high.", "These states are calculated without spin–orbit coupling, which would split Bi 6p and Sb 5p.", "The remaining notes are on the crystal's structure and ground state.", "Without spin–orbit coupling, the gap in r²SCAN+rVV10 of a compound of Pb, Bi or Po can be far wider than the real one, as it is in PbTe and Bi₂Te₃.", "With spin–orbit coupling a gap in r²SCAN+rVV10 is usually too narrow, so it needn't be nearer the real one than the gap without."], "structure": {"cell": {"a": 4.967, "c": 17.503}, "sites": [["Sr", "2a", 0, 0, 0], ["Sr", "2a", 0, 0, 0.3391], ["Sr", "4b", 0, 0.5, 0.1612], ["Bi", "2a", 0, 0, 0.8021], ["Sb", "2a", 0, 0, 0.5263], ["O", "2a", 0, 0, 0.1493]], "relaxed_in": "r²SCAN+rVV10", "starting_structure": "a calculated one, made by putting other elements into a structure from the Materials Project or the Crystallography Open Database and relaxing it with the learned potential PET-OMat"}, "values": {"filled_shells": {"Bi 6s": {"electrons_per_atom": 1.8, "centre_eV": -9.71, "lower_mark_eV": -9.8, "upper_mark_eV": -9.6}, "Bi 6p": {"electrons_per_atom": 4.9, "centre_eV": -1.15, "lower_mark_eV": -2.1, "upper_mark_eV": -0.5}, "Sb 5s": {"electrons_per_atom": 1.8, "centre_eV": -8.1, "lower_mark_eV": -8.2, "upper_mark_eV": -7.9}, "Sb 5p": {"electrons_per_atom": 5.0, "centre_eV": -1.2, "lower_mark_eV": -2.1, "upper_mark_eV": -0.6}, "O 2p": {"electrons_per_atom": 5.4, "centre_eV": -3.16, "lower_mark_eV": -3.7, "upper_mark_eV": -2.4}}, "shares_within_0.3_eV_of_the_valence_band_top_percent": {"Bi 6p": 44, "Sb 5p": 37, "Sr 4d": 13, "O 2p": 2, "the rest": 3}, "shares_within_0.3_eV_of_the_conduction_band_bottom_percent": {"Sr 4d": 88, "Sb 5p": 2, "Bi 6p": 2, "the rest": 8}, "shares_of_the_highest_filled_state_percent": {"Bi 6p": 44, "Sb 5p": 42, "Sr 4d": 10, "O 2p": 2, "the rest": 2}, "shares_of_the_lowest_empty_state_percent": {"Sr 4d": 95, "the rest": 5}}, "ground_state": {"method": "r²SCAN+rVV10", "program": "our DFT code", "energy_above_hull_meV_per_atom": 0, "magnetic_order": "none"}, "run_times": {"this_property": ["Our DFT code, r²SCAN+rVV10 single point with density of states, 2 runs (7 atoms, 6×6×6 k-mesh, 12×12×12 k-mesh for the density of states): 21 to 31 s each on 16 vCPUs (AMD EPYC).", "Of these, the runs added for the analysis of the shells (methods run: r²SCAN+rVV10) used 8.3 vCPU-minutes.", "Of these, the runs added for the analysis of the band edges (methods run: r²SCAN+rVV10) used 5.6 vCPU-minutes.", "A calculation may also rest on runs that weren't added for it."]}}